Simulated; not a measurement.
{"formula": "Sb", "space_group": "Pm-3m", "property": "Bader charges", "method": {"name": "r²SCAN+rVV10, with Bader's analysis of the density", "program": "our DFT code", "known_error": "In our tests on over 100 crystals, our DFT code's and VASP's mean charges of an element differed by 0.01 e in the median, and by about 0.3 e at most, in perchlorates, where our DFT code's match a calculation with all the electrons."}, "notes": ["A Bader charge is not an oxidation state: in a salt it's usually smaller, and in an alloy it also counts how the atoms share the space.", "Our own script averages the atoms' charges, and gives any maximum of the density on a bond between two like atoms of a non-metal or metalloid to those atoms.", "Electrons between the atoms, as in an electride, count as an atom's unless the density has a maximum there.", "The values leave out spin–orbit coupling.", "The remaining notes are on the crystal's structure and ground state.", "A measured crystal that otherwise matches it is reported with a distortion to a lower symmetry, which the calculated one lacks.", "A real form can lie above another if it is made at high pressure or temperature. DFT can also misrank two forms, as r²SCAN puts rutile above anatase, and hcp Co above bcc."], "caution": "The crystal's structure or ground state is in some doubt; see the notes after the results.", "structure": {"cell": {"a": 3.072}, "sites": [["Sb", "1a", 0, 0, 0]], "relaxed_in": "r²SCAN+rVV10", "starting_structure": "a calculated one from the Materials Project"}, "values": {"mean_charges_e": {"Sb": 0.0}, "mean_basin_volumes_Å3": {"Sb": 29.0}}, "ground_state": {"method": "r²SCAN+rVV10", "program": "our DFT code", "energy_above_hull_meV_per_atom": 46, "magnetic_order": "none"}, "notes_on_the_results": {"notes": ["The remaining notes are on the crystal's structure and ground state.", "The crystal's relaxation began in space group P2_1/m with 2 atoms in the primitive cell, and ended within 0.03 Å of the higher symmetry of space group Pm-3m.", "Another structure of this formula, a measured one (COD 9009655) in space group R-3m, whose strongest bonds, judged by their lengths, form layers, lies 45 meV per atom below the crystal."]}, "run_times": {"this_property": ["Our DFT code, r²SCAN+rVV10 single point with Bader charges (1 atom, 6,750 k-points): 3 s on 4 vCPUs (AMD EPYC)."]}}